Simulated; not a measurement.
{"formula": "AgCu3O2", "space_group": "R-3m", "property": "band gap", "method": {"name": "HSE06, without phonons or spin–orbit coupling, but for the values that name the coupling", "program": "dft", "known_error": "In our tests on 80 compounds of Cu or Ag, HSE06 missed the measured gap by 0.35 eV on average, and was usually too narrow."}, "notes": ["HSE06's band edges were sought on its k-mesh, at points where the ground state's bands lie at or near their edges, and where its own levels pointed to a narrower gap. So a place that symmetry doesn't fix is usually taken from those bands, and is only rough.", "Coordinates of k are in the reciprocal axes of the conventional cell.", "The remaining notes are on the crystal's structure and ground state.", "r²SCAN binds monovalent Cu in oxides too weakly against divalent Cu and the metal, by about 0.1 eV for each Cu atom in our test against measurement. So it makes Cu₂O unstable against CuO and Cu, though the real one is stable."], "caution": "The crystal's structure or ground state is in some doubt; see the notes after the results.", "structure": {"cell": {"a": 5.671, "c": 9.123}, "sites": [["Ag", "3a", 0, 0, 0], ["Cu", "9e", 0.5, 0, 0], ["O", "6c", 0, 0, 0.2457]], "relaxed_in": "r²SCAN", "starting_structure": "a calculated one from the Open Quantum Materials Database"}, "values": {"band_gap_eV": 1.95, "gap_type": "indirect, but nearly direct", "valence_top_at": "Γ", "conduction_bottom_at": "near k = (0.02, 0.12, 0.03)", "least_direct_gap_eV": 1.97, "least_direct_gap_at": "Γ", "band_gap_with_spin_orbit_eV": 1.89}, "ground_state": {"method": "r²SCAN", "program": "dft", "energy_above_hull_meV_per_atom": 77, "band_gap_eV": 0.92, "magnetic_order": "none"}, "notes_on_the_results": {"notes": ["At their nearest, the two edges' k-points lie 0.17 Å⁻¹ apart.", "The gap with spin–orbit coupling is HSE06's, less the 0.06 eV that the coupling takes from the gap in r²SCAN on this structure.", "The remaining notes are on the crystal's structure and ground state.", "The crystal's relaxation moved far from the starting structure."]}, "run_times": {"this_property": ["HSE06 single point with band energies (6 atoms, 175 k-points, bands at 5 k-points): 14 s on 16 vCPUs (AMD EPYC).", "r²SCAN+SOC single point with band energies (6 atoms, 175 k-points, with a search for the band edges over many further k-points): 8 s on 16 vCPUs (AMD EPYC).", "Together these used 5.9 vCPU-minutes.", "Of these, the runs added for a study of the band edges with spin–orbit coupling (methods run: r²SCAN+SOC) used 2.1 vCPU-minutes.", "A calculation may also rest on runs that weren't added for it."]}}